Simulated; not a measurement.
{"formula": "Mg2In3Ga4", "space_group": "P-1", "property": "Bader charges", "method": {"name": "r²SCAN, with Bader's analysis of the density", "program": "our DFT code", "known_error": "In our tests on over 100 crystals, our DFT code's and VASP's mean charges of an element differed by 0.01 e in the median, and by about 0.3 e at most, in perchlorates, where our DFT code's match a calculation with all the electrons."}, "notes": ["Sites are numbered by element in the order of the structure's list, and are given only where an element's atoms differ by 0.05 e or more.", "A Bader charge is not an oxidation state: in a salt it's usually smaller, and in an alloy it also counts how the atoms share the space.", "Our own script averages the atoms' charges, and gives any maximum of the density on a bond between two like atoms of a non-metal or metalloid to those atoms.", "Electrons between the atoms, as in an electride, count as an atom's unless the density has a maximum there."], "caution": "The crystal's structure or ground state is in some doubt; see the notes after the results.", "structure": {"cell": {"a": 4.63, "b": 6.078, "c": 7.55, "alpha": 96.09, "beta": 101.33, "gamma": 108.64}, "sites": [["Mg", "2i", 0.0966, 0.4118, 0.687], ["In", "1a", 0, 0, 0], ["In", "2i", 0.3724, 1.0005, 0.6806], ["Ga", "2i", 0.2969, 0.54, 0.0857], ["Ga", "2i", 0.2906, 0.2988, 0.3716]], "relaxed_in": "r²SCAN", "starting_structure": "a calculated one from the Alexandria database"}, "values": {"mean_charges_e": {"Mg": 1.52, "In": -0.09, "Ga": -0.69}, "charges_of_unlike_sites_e": {"In1": 0.14, "In2": -0.2, "Ga1": -0.61, "Ga2": -0.77}, "mean_basin_volumes_Å3": {"Mg": 7.5, "In": 27.3, "Ga": 24.3}}, "ground_state": {"method": "r²SCAN", "program": "our DFT code", "energy_above_hull_meV_per_atom": 85, "magnetic_order": "none"}, "notes_on_the_results": {"notes": ["The remaining notes are on the crystal's structure and ground state.", "The crystal's relaxation moved far from the starting structure.", "Started from a learned potential's guess instead, DFT relaxes the crystal into another form, with space group C2/m and 21.72 Å³ per atom, which is 49 meV per atom lower, and which the energy above the hull doesn't count."]}, "run_times": {"this_property": ["Our DFT code, r²SCAN single point with Bader charges (9 atoms, 462 k-points): 21 s on 16 vCPUs (Intel Xeon)."]}}